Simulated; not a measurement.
{"formula": "CaLa3Au2", "space_group": "Pmc2_1", "property": "plasma frequency and Fermi velocity", "method": {"name": "r²SCAN", "program": "The DFT code and BoltzTraP2 26.3.1", "known_error": "In our tests on 28 metals, its plasma frequencies missed the measured ones by 13% in the median and were mostly too high, most of all in the magnets Fe and FeSn, at 1.7 and 2.6 times the measured."}, "notes": ["BoltzTraP2 interpolated the bands from 690 irreducible k-points. The sums over the Fermi surface are at 300 K, without spin–orbit coupling. The plasma frequency is Drude's, unscreened. All electrons are taken to have one mean free path λ, which isn't calculated. Correlations that make electrons heavier are left out."], "structure": {"cell": {"a": 5.152, "b": 9.356, "c": 7.543}, "sites": [["Ca", "2a", 0, 0.075, 0], ["La", "2a", 0, 0.3388, 0.3565], ["La", "2b", 0.5, 0.1656, 0.66], ["La", "2b", 0.5, 0.4145, 0.0126], ["Au", "2a", 0, 0.3422, 0.7626], ["Au", "2b", 0.5, 0.1508, 0.2571]], "relaxed_in": "r²SCAN", "starting_structure": "a calculated one from the Alexandria database"}, "values": {"plasma_frequency_eV": 2.25, "rms_fermi_velocity_1e5_m_per_s": 2.32, "resistivity_times_mean_free_path_1e-16_ohm_m2": 24.5, "lowest_plasma_frequency_eV": 1.99, "highest_plasma_frequency_eV": 2.47, "resistivity_times_mean_free_path_along_best_axis_1e-16_ohm_m2": 20.5, "resistivity_times_mean_free_path_along_worst_axis_1e-16_ohm_m2": 31.0}, "ground_state": {"method": "r²SCAN", "program": "dft", "energy_above_hull_meV_per_atom": 12, "magnetic_order": "none"}, "notes_on_the_results": {"notes": ["The plasma frequency is 2.47 eV along a, 2.26 along c and 1.99 along b, with a root mean square of 2.25. On their own k-mesh, these sums have 1.09 states per eV and atom at the Fermi level.", "The resistivity times λ is 20.5 × 10⁻¹⁶ Ω m² along a, 24.3 along c and 31.0 along b, with a harmonic mean of 24.5."]}, "run_times": {"this_property": ["r²SCAN single point with band energies, 7 runs (12 atoms, 120 k-points): from 25 s (bands at 45 k-points) to 70 s (bands at 320 k-points) on 16 vCPUs (AMD EPYC), summing to 5.8 min.", "BoltzTraP2, band interpolation and Boltzmann transport, 4 runs (12 atoms, 9 bands): from 2 s (45 irreducible k-points) to 5 s (690 irreducible k-points) on 4 vCPUs (AMD EPYC), summing to 13 s.", "Together these used 93 vCPU-minutes."]}}